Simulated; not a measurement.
{"material": "amorphous SiO₂/largely crystalline HfO₂ with an oxide layer of 75% Al and 25% Lu", "family": "dipole layers between amorphous silica and largely crystalline hafnia", "design": {"dopant": "Al", "codopant": "Lu", "share": 25}, "added_cations_1e14_per_cm2": {"Al": 5.44, "Lu": 1.81}, "method": "Learned potentials made this structure. NEP89 quenched the two films, and PET-MAD relaxed them, and then, with every mass set to 25 u, melted the middle of the stack at 5000 K, held it at 3200 K for 4.5 ps, cooled it to 1400 K in 9 ps and then to 100 K, and relaxed it. r²SCAN at 500 eV (PAW, Γ point, dipole correction) then relaxed it for up to 12 steps, towards 0.12 eV/Å. Atoms tagged 0 stayed where the potentials put them, and those tagged 2 moved as one body. The undoped stacks' and crystalline oxides' values were calculated beforehand in the DFT code, with the same PAW files. A threshold shift is the vacuum step of a blank, which is the same stack with a layer of HfO₂, less this stack's.", "check_against_measurements": "This method missed its check: for six elements, differences between mean shifts were 0.32 V off, where 0.25 was allowed and predicting no change gives 0.44. That supports a large change's direction, and not its size. The other quantities are unchecked. Measured with Al alone, in other stacks: +40 mV for each 10¹⁴/cm² (Suarez-Segovia et al., IEEE Electron Device Letters), and +0.12 V for 0.56 nm of its oxide (Zheng et al., IEEE Transactions on Electron Devices, 2022). No measured shift was compared for Lu.", "limits": "There is no silicon channel, gate metal or fixed charge, and the layer was put at the interface by hand. The potentials have no explicit long-range electrostatics. PET-MAD's energies favour large dipoles more than r²SCAN's do, so it probably exaggerates differences between layers. The slab's free faces can set its gap. The melt's height is fixed by an assumed volume for each oxide, which the added thickness mostly repeats.", "note": "This is one small glass. Its step scatters from glass to glass by 0.6 to 1.2 V, depending on the layer, so only the mean of many is a prediction. A state's shares are as the DFT code divides it among the atoms, and another division would give other shares.", "zero_of_the_shifts": "The blank only adds HfO₂ to HfO₂, which should shift nothing, yet its vacuum step lies 0.26 ± 0.05 V from that of the stack with no layer, for an unknown cause. So the zero of these shifts is unsure by about that much, and those from the blank were mostly more negative than the measured ones. This layer's mean shift is negative from the blank and positive from the stack with no layer, so the calculation doesn't show which way it moves a threshold.", "threshold_shift_of_all_cells_V": {"mean": -0.041, "standard_error": 0.077, "cells": 127, "mean_from_the_stack_with_no_layer": 0.223}, "r2SCAN": {"vacuum_step_hafnia_less_silica_eV": -3.436, "slab_gap_eV": 3.064, "highest_filled_state_shares": {"O": 0.96, "Si": 0.03, "Hf": 0.0, "Al": 0.01, "Lu": 0.0}, "lowest_empty_state_shares": {"O": 0.39, "Si": 0.0, "Hf": 0.61, "Al": 0.0, "Lu": 0.0}, "threshold_shift_V": 1.756, "largest_force_left_eV_per_angstrom": 0.114, "dopants": {"Al": {"effective_coordination_number": 3.96, "oxygen_bond_angstrom": 1.777, "share_of_its_oxygens_on_Si": 0.45, "share_of_its_oxygens_on_Hf": 0.59}, "Lu": {"effective_coordination_number": 5.18, "oxygen_bond_angstrom": 2.187, "share_of_its_oxygens_on_Si": 0.27, "share_of_its_oxygens_on_Hf": 0.73}}, "Si_O_Si_bridges": 40, "oxygens_on_one_Si": 16, "O_O_bonds": 0}, "structure_from_the_learned_potentials": {"cell_angstrom": [10.5, 10.5, 29.0], "elements": "O O Si O O Si O Si Si O O O Si O O O O O O O O O O Si O O O O O Si Si O Si Si O O O O Si O O O O Si Si O Si Si Si O O Si Si O Si O O O Si O O O Si O Si O O Si O O O Si O O Hf O O O Hf O Hf O O O O O O Hf O O Hf O O O O O Hf O Hf O Hf O Hf O Hf Hf O Hf Hf Hf O Hf O O Hf O O Hf O Hf O Hf O O O O O O O O Hf Hf O Hf O O O O Hf O Hf O O O O O Al Lu O Al O Al Al O Lu O O Al O O O O O Al", "tags": "10111001000001111011110001100110010111100010001010000010110100100001101012122121121112211211112112221122221222212121212211221221111211122221121211111111111111111111", "positions_angstrom": [[7.152, 7.762, 11.894], [4.267, 9.809, 9.024], [3.055, 1.614, 11.884], [2.486, 3.498, 14.926], [3.62, 0.197, 12.505], [1.011, 0.326, 6.977], [6.202, 9.382, 7.104], [8.286, 0.364, 12.138], [4.406, 6.244, 7.446], [1.91, 1.123, 5.876], [3.037, 5.492, 7.836], [6.726, 3.792, 5.416], [10.164, 8.204, 6.864], [1.237, 6.584, 10.047], [9.737, 0.742, 12.71], [4.078, 2.798, 12.071], [8.91, 3.782, 11.465], [7.624, 4.59, 7.834], [2.385, 9.196, 10.732], [4.556, 7.742, 16.71], [10.442, 4.067, 14.233], [2.696, 1.22, 10.332], [8.337, 10.475, 8.094], [10.288, 6.881, 9.406], [7.386, 8.302, 9.143], [1.982, 4.102, 9.635], [8.524, 9.768, 10.95], [5.408, 3.419, 7.698], [9.9, 5.67, 8.4], [2.829, 9.267, 12.316], [7.063, 6.592, 13.025], [10.489, 1.35, 7.682], [3.357, 1.663, 6.402], [1.83, 5.268, 10.794], [8.288, 2.269, 6.763], [0.823, 4.911, 11.977], [3.255, 5.649, 11.515], [7.77, 8.16, 19.301], [8.033, 8.268, 10.649], [9.252, 4.658, 5.912], [2.946, 2.609, 7.683], [0.332, 9.541, 6.251], [8.445, 5.781, 13.21], [2.288, 4.052, 8.012], [7.985, 3.82, 6.444], [8.599, 2.178, 9.398], [7.896, 2.888, 10.665], [4.647, 9.438, 7.483], [2.785, 10.266, 9.576], [0.233, 6.815, 6.229], [1.908, 10.267, 8.201], [6.268, 4.406, 8.687], [8.918, 1.454, 8.001], [4.84, 5.424, 6.08], [4.146, 6.394, 12.646], [10.433, 8.205, 8.478], [3.785, 7.978, 12.635], [6.602, 3.759, 10.116], [7.622, 9.087, 7.758], [9.226, 7.153, 10.573], [4.16, 0.255, 6.63], [5.475, 5.844, 8.654], [1.151, 2.934, 14.134], [4.175, 7.852, 7.236], [10.364, 5.351, 6.868], [8.543, 8.26, 6.705], [1.026, 4.237, 7.011], [4.759, 9.28, 16.316], [1.69, 2.063, 12.828], [4.233, 2.712, 5.486], [7.428, 1.649, 11.59], [5.255, 3.833, 6.101], [9.292, 5.756, 18.397], [6.532, 0.618, 23.523], [6.208, 2.544, 19.408], [6.535, 4.117, 23.533], [1.281, 0.616, 23.524], [0.675, 9.075, 17.983], [2.576, 9.358, 23.155], [7.799, 3.834, 19.515], [7.45, 6.017, 19.353], [9.302, 2.365, 21.764], [7.771, 0.999, 19.265], [3.897, 9.304, 18.964], [2.411, 4.443, 19.381], [8.973, 7.617, 23.576], [6.58, 5.864, 21.572], [0.823, 5.776, 19.255], [5.169, 4.155, 19.949], [6.577, 9.367, 21.566], [9.164, 2.346, 19.482], [10.296, 0.581, 20.016], [10.49, 7.732, 19.978], [5.386, 7.41, 19.954], [6.581, 2.374, 21.57], [2.374, 7.077, 19.148], [5.356, 6.114, 15.779], [1.329, 5.862, 21.572], [2.579, 2.361, 23.158], [6.533, 7.618, 23.525], [5.926, 9.267, 19.365], [5.64, 2.29, 17.534], [7.828, 9.364, 23.15], [4.049, 9.36, 21.764], [10.415, 0.615, 22.05], [7.829, 2.363, 23.154], [5.762, 9.982, 17.495], [7.829, 5.864, 23.157], [2.577, 5.859, 23.159], [10.414, 7.614, 22.051], [3.722, 7.611, 23.582], [3.993, 0.834, 17.979], [3.727, 4.11, 23.584], [7.644, 1.165, 15.658], [5.163, 7.612, 22.054], [0.961, 4.81, 17.181], [4.051, 5.862, 21.771], [9.474, 1.161, 16.305], [1.28, 7.611, 23.527], [10.418, 4.115, 22.054], [2.786, 2.518, 17.582], [2.034, 9.066, 19.462], [8.973, 0.612, 23.575], [9.3, 9.366, 21.758], [8.491, 3.366, 16.535], [3.721, 0.606, 23.577], [1.331, 2.371, 21.57], [3.982, 5.804, 14.189], [0.03, 3.902, 19.97], [5.227, 0.75, 19.888], [9.641, 5.121, 16.408], [5.168, 4.114, 22.058], [2.434, 0.736, 19.382], [1.639, 2.568, 19.27], [10.47, 2.096, 17.977], [4.053, 2.364, 21.77], [1.327, 9.362, 21.568], [8.976, 4.112, 23.578], [5.162, 0.612, 22.052], [0.509, 1.668, 14.974], [9.389, 9.381, 19.241], [1.284, 4.114, 23.532], [6.317, 5.886, 17.851], [9.301, 5.864, 21.768], [3.829, 5.117, 16.919], [3.424, 10.232, 16.495], [6.398, 0.407, 14.494], [4.153, 5.816, 18.901], [10.196, 9.949, 15.257], [10.127, 8.726, 16.475], [8.969, 9.878, 17.374], [9.72, 4.735, 12.625], [2.538, 4.029, 16.641], [5.692, 5.813, 12.422], [4.586, 3.606, 13.872], [7.365, 10.258, 13.273], [5.556, 1.946, 14.712], [6.686, 2.728, 16.001], [6.603, 7.012, 14.527], [9.821, 7.064, 16.103], [1.546, 9.41, 13.274], [6.132, 4.302, 15.38], [5.429, 9.562, 14.931], [0.434, 0.135, 13.78]]}, "structure_after_r2SCAN": {"cell_angstrom": [10.5, 10.5, 29.0], "elements": "O O Si O O Si O Si Si O O O Si O O O O O O O O O O Si O O O O O Si Si O Si Si O O O O Si O O O O Si Si O Si Si Si O O Si Si O Si O O O Si O O O Si O Si O O Si O O O Si O O Hf O O O Hf O Hf O O O O O O Hf O O Hf O O O O O Hf O Hf O Hf O Hf O Hf Hf O Hf Hf Hf O Hf O O Hf O O Hf O Hf O Hf O O O O O O O O Hf Hf O Hf O O O O Hf O Hf O O O O O Al Lu O Al O Al Al O Lu O O Al O O O O O Al", "tags": "10111001000001111011110001100110010111100010001010000010110100100001101012122121121112211211112112221122221222212121212211221221111211122221121211111111111111111111", "positions_angstrom": [[7.156, 7.636, 11.906], [4.267, 9.809, 9.024], [2.854, 1.507, 11.822], [2.249, 3.364, 14.762], [3.46, 0.122, 12.472], [1.011, 0.326, 6.977], [6.202, 9.382, 7.104], [8.067, 0.281, 12.089], [4.406, 6.244, 7.446], [1.91, 1.123, 5.876], [3.037, 5.492, 7.836], [6.726, 3.792, 5.416], [10.164, 8.204, 6.864], [1.21, 6.562, 10.085], [9.417, 0.744, 12.839], [3.812, 2.741, 11.966], [8.765, 3.676, 11.525], [7.624, 4.59, 7.834], [2.356, 9.089, 10.645], [4.21, 7.575, 16.505], [10.219, 3.909, 14.169], [2.544, 1.135, 10.285], [8.337, 10.475, 8.094], [10.288, 6.881, 9.406], [7.386, 8.302, 9.143], [1.915, 4.065, 9.618], [8.526, 9.68, 10.982], [5.408, 3.419, 7.698], [9.9, 5.67, 8.4], [2.697, 9.179, 12.238], [6.954, 6.502, 13.056], [10.489, 1.35, 7.682], [3.357, 1.663, 6.402], [1.747, 5.2, 10.779], [8.288, 2.269, 6.763], [0.71, 4.831, 11.954], [3.175, 5.54, 11.496], [7.258, 7.91, 19.047], [8.007, 8.195, 10.649], [9.252, 4.658, 5.912], [2.946, 2.609, 7.683], [0.332, 9.541, 6.251], [8.331, 5.653, 13.339], [2.288, 4.052, 8.012], [7.985, 3.82, 6.444], [8.599, 2.178, 9.398], [7.801, 2.816, 10.632], [4.647, 9.438, 7.483], [2.767, 10.203, 9.544], [0.233, 6.815, 6.229], [1.908, 10.267, 8.201], [6.268, 4.406, 8.687], [8.918, 1.454, 8.001], [4.84, 5.424, 6.08], [4.032, 6.337, 12.597], [10.433, 8.205, 8.478], [3.653, 7.907, 12.602], [6.551, 3.745, 10.116], [7.622, 9.087, 7.758], [9.21, 7.095, 10.576], [4.16, 0.255, 6.63], [5.475, 5.844, 8.654], [0.922, 2.752, 14.025], [4.175, 7.852, 7.236], [10.364, 5.351, 6.868], [8.543, 8.26, 6.705], [1.026, 4.237, 7.011], [4.372, 9.094, 16.047], [1.436, 1.873, 12.724], [4.233, 2.712, 5.486], [7.254, 1.551, 11.467], [5.255, 3.833, 6.101], [8.854, 5.48, 18.094], [5.992, 0.331, 23.274], [5.732, 2.269, 19.169], [5.995, 3.831, 23.284], [0.741, 0.329, 23.275], [0.255, 8.81, 17.773], [2.036, 9.072, 22.906], [7.313, 3.567, 19.303], [7.138, 5.74, 19.119], [8.762, 2.079, 21.515], [7.297, 0.747, 19.002], [3.402, 9.071, 18.655], [1.926, 4.199, 19.153], [8.434, 7.331, 23.327], [6.04, 5.578, 21.323], [0.343, 5.516, 18.966], [4.616, 3.808, 19.729], [6.037, 9.081, 21.317], [8.691, 2.088, 19.179], [9.776, 0.292, 19.771], [9.924, 7.422, 19.727], [4.797, 7.209, 19.755], [6.041, 2.087, 21.321], [1.89, 6.832, 18.984], [5.103, 5.937, 15.716], [0.789, 5.575, 21.323], [2.039, 2.075, 22.909], [5.993, 7.332, 23.276], [5.417, 8.994, 19.101], [5.204, 2.057, 17.294], [7.288, 9.078, 22.901], [3.509, 9.074, 21.515], [9.875, 0.329, 21.801], [7.289, 2.077, 22.905], [5.314, 9.807, 17.26], [7.289, 5.578, 22.908], [2.038, 5.573, 22.91], [9.874, 7.328, 21.802], [3.182, 7.325, 23.333], [3.526, 0.599, 17.722], [3.187, 3.823, 23.335], [7.258, 0.915, 15.492], [4.623, 7.325, 21.805], [0.561, 4.567, 16.933], [3.511, 5.575, 21.522], [9.127, 0.922, 16.031], [0.741, 7.325, 23.278], [9.878, 3.828, 21.805], [2.36, 2.307, 17.373], [1.58, 8.823, 19.244], [8.433, 0.325, 23.326], [8.76, 9.079, 21.51], [8.18, 3.1, 16.324], [3.181, 0.32, 23.328], [0.791, 2.085, 21.322], [3.79, 5.713, 14.106], [-0.466, 3.635, 19.715], [4.736, 0.479, 19.648], [9.301, 4.876, 15.987], [4.628, 3.827, 21.809], [1.97, 0.496, 19.154], [1.174, 2.313, 19.023], [10.059, 1.779, 17.738], [3.514, 2.078, 21.522], [0.787, 9.076, 21.319], [8.437, 3.826, 23.329], [4.623, 0.325, 21.803], [0.32, 1.511, 14.908], [8.898, 9.109, 18.956], [0.744, 3.828, 23.283], [5.893, 5.659, 17.732], [8.761, 5.578, 21.519], [3.475, 4.933, 16.776], [3.02, 10.038, 16.195], [6.027, 0.233, 14.279], [3.689, 5.556, 18.78], [9.983, 9.748, 15.072], [9.796, 8.495, 16.231], [8.574, 9.608, 17.087], [9.598, 4.685, 12.571], [2.189, 3.854, 16.478], [5.586, 5.781, 12.398], [4.326, 3.53, 13.748], [7.03, 10.116, 13.078], [5.233, 1.793, 14.5], [6.344, 2.495, 15.821], [6.442, 6.871, 14.561], [9.543, 6.828, 15.884], [1.346, 9.311, 13.102], [5.87, 4.124, 15.28], [5.059, 9.377, 14.676], [0.254, 0.022, 13.658]]}, "run_times": ["melt and quench of 2 cells with the learned potential PET-MAD, 64 runs (164 atoms): 2,126 to 6,002 s each on 4 vCPUs (AMD EPYC, Intel Xeon).", "r²SCAN relaxation, 128 runs (164 atoms): 113 to 1,000 s each on 16 vCPUs (AMD EPYC, Intel Xeon).", "HSE06 single point, 4 runs (164 atoms): 379 to 558 s each on 16 vCPUs (AMD EPYC)."]}